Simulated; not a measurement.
{"formula": "C6HF3N4", "space_group": "P2_12_12_1", "property": "refractive index and optical absorption", "method": {"name": "r²SCAN+rVV10 by independent particles, moved to HSE06's gap, without excitons, local fields, phonons or spin–orbit coupling", "program": "dft", "known_error": "In our tests on three crystals of molecules or rare-gas atoms the refractive index was 6 to 9% too high, partly because their relaxed cells are denser than the measured ones."}, "notes": ["Local fields, which are strong in a molecule or a molecular ion, would lower the index most along its bonds, and can halve the birefringence.", "The onsets rest on HSE06's gap, which is too narrow in such crystals, and leave out excitons, which lower a real edge and so take back much of that error, or reverse it. In our two tests, that gap lay 0.3 and 0.4 eV above the measured edge of absorption.", "Coordinates of k are in the reciprocal axes of the conventional cell.", "The remaining notes are on the crystal's structure and ground state.", "In a crystal of molecules, the gap in r²SCAN+rVV10 was typically 35 to 45% narrower than by G₀W₀ in our tests."], "values": {"refractive_index_at_long_wavelengths": 1.7, "electronic_permittivity": 2.9, "refractive_index_at_589_nm": 1.75, "refractive_index_at_589_nm_by_polarisation": {"along a": 1.76, "along b": 1.68, "along c": 1.79}, "birefringence_at_long_wavelengths": 0.102, "birefringence_at_589_nm": 0.109, "abbe_number": 21, "onset_of_direct_absorption_at_1_per_μm_eV": 4.45, "onset_above_band_gap_eV": 0.03, "onset_of_direct_absorption_at_10_per_μm_eV": 4.49, "direct_absorption_at_589_nm_per_μm": 0, "efficiency_of_an_ideal_solar_cell_0.5_μm_thick_by_direct_absorption_percent": 0.0}, "structure": {"cell": {"a": 6.168, "b": 7.752, "c": 14.514}, "sites": [["C", "4a", 0.0648, 0.0677, 0.29], ["C", "4a", 0.0855, 0.4808, 0.0832], ["C", "4a", 0.0903, 0.3254, 0.5936], ["C", "4a", 0.1209, 0.3853, 0.0027], ["C", "4a", 0.2088, 0.6099, 0.1247], ["C", "4a", 0.2315, 0.0878, 0.2157], ["H", "4a", 0.2069, 0.8654, 0.3711], ["N", "4a", 0.0775, 0.7771, 0.9307], ["N", "4a", 0.0875, 0.956, 0.3601], ["N", "4a", 0.1114, 0.6631, 0.2039], ["N", "4a", 0.1528, 0.3053, 0.9369], ["F", "4a", 0.0992, 0.0155, 0.7312], ["F", "4a", 0.1504, 0.0515, 0.1321], ["F", "4a", 0.1966, 0.7489, 0.7131]], "relaxed_in": "r²SCAN+rVV10", "starting_structure": "a measured one from the Crystallography Open Database"}, "ground_state": {"method": "r²SCAN+rVV10", "program": "dft", "energy_above_hull_meV_per_atom": 300, "magnetic_order": "none"}, "notes_on_the_results": {"notes": ["Every transition is moved up by 0.83 eV, which makes the least direct gap 4.45 eV, as in HSE06. The band gap in HSE06 is 4.43 eV, and without phonons nothing is absorbed between the two.", "The transition across r²SCAN+rVV10's least direct gap, at a point near k = (0, 0.42, 0), is weak: its Kane energy 2|p|²/m is 0.43 eV, as a mean over polarisations (1.3 along a, 0.01 along b and 0.01 along c). Several states lie at each end, and the Kane energy is summed over those at one end. The first transition at that point whose mean Kane energy is 1 eV or more lies 0.16 eV higher. But absorption is strong just above that gap, so the transition across the least direct gap doesn't describe the edge.", "Some polarisation reaches 1 per μm at 4.45 eV, and at 4.53 eV all of them do, a spread of 0.08 eV. By axis, it is first reached at 4.45 eV along a, 4.48 eV along b and 4.53 eV along c.", "Up to 11 eV, the mean ε₂, smoothed by 0.1 eV, has 5 peaks, of which the lowest in energy and the most prominent are 5.6 at 4.9 eV, 5.3 at 6.0 eV, 1.7 at 8.4 eV and 6.1 at 9.1 eV.", "The remaining notes are on the crystal's structure and ground state.", "Its volume ends 5% smaller than in the measured structure from which it began. The calculation leaves out thermal and zero-point expansion."]}, "run_times": {"this_property": ["HSE06 single point with band energies (56 atoms, 8 k-points, bands at 5 k-points): 87 s on 16 vCPUs (Intel Xeon).", "r²SCAN+rVV10 single point with independent-particle optics (56 atoms, 24 k-points, 12-point k-mesh for the optics, 286 bands, k·p interpolation between the k-points): 99 s on 16 vCPUs (Intel Xeon).", "r²SCAN+rVV10 single point with independent-particle optics (56 atoms, 24 k-points, 1 k-point for the optics, 92 empty bands): 29 s on 16 vCPUs (AMD EPYC).", "Together these used 57 vCPU-minutes."]}}